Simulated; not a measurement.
{"material": "amorphous SiO₂/largely crystalline HfO₂ with an oxide layer of 75% Ac and 25% Mg", "family": "dipole layers between amorphous silica and largely crystalline hafnia", "design": {"dopant": "Mg", "codopant": "Ac", "share": 75}, "added_cations_1e14_per_cm2": {"Ac": 5.44, "Mg": 1.81}, "method": "Learned potentials made this structure. NEP89 quenched the two films, and PET-MAD relaxed them, and then, with every mass set to 25 u, melted the middle of the stack at 5000 K, held it at 3200 K for 4.5 ps, cooled it to 1400 K in 9 ps and then to 100 K, and relaxed it. r²SCAN at 500 eV (PAW, Γ point, dipole correction) then relaxed it for up to 12 steps, towards 0.12 eV/Å. Atoms tagged 0 stayed where the potentials put them, and those tagged 2 moved as one body. The undoped stacks' and crystalline oxides' values were calculated beforehand in the DFT code, with the same PAW files. A threshold shift is the vacuum step of a blank, which is the same stack with a layer of HfO₂, less this stack's.", "check_against_measurements": "This method missed its check: for six elements, differences between mean shifts were 0.32 V off, where 0.25 was allowed and predicting no change gives 0.44. That supports a large change's direction, and not its size. The other quantities are unchecked. No measured shift was compared for Ac.", "limits": "There is no silicon channel, gate metal or fixed charge, and the layer was put at the interface by hand. The potentials have no explicit long-range electrostatics. PET-MAD's energies favour large dipoles more than r²SCAN's do, so it probably exaggerates differences between layers. The slab's free faces can set its gap. The melt's height is fixed by an assumed volume for each oxide, which the added thickness mostly repeats.", "note": "This is one small glass. Its step scatters from glass to glass by 0.6 to 1.2 V, depending on the layer, so only the mean of many is a prediction. A state's shares are as the DFT code divides it among the atoms, and another division would give other shares.", "zero_of_the_shifts": "The blank only adds HfO₂ to HfO₂, which should shift nothing, yet its vacuum step lies 0.26 ± 0.05 V from that of the stack with no layer, for an unknown cause. So the zero of these shifts is unsure by about that much, and those from the blank were mostly more negative than the measured ones.", "threshold_shift_of_all_cells_V": {"mean": -0.437, "standard_error": 0.076, "cells": 127, "mean_from_the_stack_with_no_layer": -0.168}, "r2SCAN": {"vacuum_step_hafnia_less_silica_eV": 0.331, "slab_gap_eV": 3.781, "highest_filled_state_shares": {"O": 0.96, "Si": 0.0, "Hf": 0.04, "Ac": 0.0, "Mg": 0.0}, "lowest_empty_state_shares": {"O": 0.67, "Si": 0.23, "Hf": 0.02, "Ac": 0.06, "Mg": 0.03}, "threshold_shift_V": -1.957, "largest_force_left_eV_per_angstrom": 2.621, "dopants": {"Ac": {"effective_coordination_number": 5.97, "oxygen_bond_angstrom": 2.561, "share_of_its_oxygens_on_Si": 0.52, "share_of_its_oxygens_on_Hf": 0.69}, "Mg": {"effective_coordination_number": 4.48, "oxygen_bond_angstrom": 2.047, "share_of_its_oxygens_on_Si": 0.56, "share_of_its_oxygens_on_Hf": 0.56}}, "Si_O_Si_bridges": 40, "oxygens_on_one_Si": 17, "O_O_bonds": 0}, "structure_from_the_learned_potentials": {"cell_angstrom": [10.5, 10.5, 29.0], "elements": "O O O Si O Si Si Si O O O O O O Si O Si Si O O O O O O Si O Si O O Si Si Si O Si O O O Si Si O O O O O O O O Si O O O Si O Si O O O O O O Si O Si O Si O Si O Si O Si O O O O O O O Hf O O O O O O Hf Hf Hf O Hf O Hf O O Hf O O O O O O O O O O Hf O O Hf O O O O Hf O Hf Hf O O O O Hf O Hf O O Hf O O O Hf Hf O O Hf Hf Hf Hf O Hf Hf O O Hf O Ac Mg Ac O Ac O O O O O O Mg Ac O O Ac Ac O", "tags": "1010001111111110011110001100010101011111001110111010111000000010011100001121121121221222111112221212112112221122111122222121122111112122222122211111111111111111111", "positions_angstrom": [[5.755, 9.785, 9.752], [4.009, 0.845, 5.68], [1.13, 1.649, 11.624], [4.506, 9.771, 5.795], [3.148, 3.468, 6.148], [2.521, 4.906, 6.744], [3.379, 4.804, 9.698], [9.306, 2.928, 9.19], [5.5, 9.969, 12.528], [9.6, 8.376, 10.288], [1.504, 7.872, 9.487], [8.445, 6.74, 17.764], [4.505, 5.765, 10.462], [7.269, 6.337, 15.411], [4.33, 10.002, 13.688], [4.399, 2.02, 8.04], [7.486, 9.611, 5.986], [4.417, 1.916, 9.646], [3.168, 0.515, 12.992], [3.334, 0.914, 10.328], [3.743, 8.157, 10.746], [7.993, 0.663, 5.845], [10.472, 0.589, 6.23], [8.596, 8.468, 5.572], [6.338, 9.492, 11.253], [6.31, 7.831, 11.234], [9.773, 7.464, 6.128], [3.448, 8.718, 5.084], [9.188, 4.302, 8.258], [2.34, 0.592, 11.588], [3.411, 1.947, 6.743], [7.477, 4.908, 14.677], [0.634, 7.739, 5.239], [1.24, 3.364, 11.302], [2.069, 1.305, 7.401], [1.6, 9.632, 11.388], [10.143, 10.477, 13.608], [7.102, 6.896, 16.886], [2.122, 8.074, 10.992], [8.254, 2.649, 10.419], [2.666, 6.396, 6.036], [0.243, 10.16, 8.625], [9.546, 8.103, 13.115], [4.121, 3.425, 10.11], [7.734, 5.088, 13.097], [9.349, 5.873, 6.055], [7.698, 0.004, 11.28], [10.068, 9.008, 14.383], [1.48, 7.066, 12.035], [8.902, 1.745, 8.124], [5.853, 1.703, 10.347], [9.834, 4.478, 6.769], [6.127, 4.064, 15.024], [7.226, 1.659, 11.185], [0.19, 3.082, 9.961], [1.863, 9.152, 6.924], [10.144, 7.732, 7.705], [6.03, 9.548, 5.214], [9.42, 3.087, 5.964], [0.948, 4.583, 6.918], [9.185, 1.55, 6.523], [3.348, 5.159, 8.101], [5.043, 7.279, 10.279], [7.209, 9.273, 7.549], [2.166, 7.961, 5.81], [6.188, 10.236, 18.184], [0.086, 8.548, 9.021], [7.028, 2.174, 12.679], [1.078, 0.036, 7.285], [4.611, 9.432, 7.393], [5.838, 8.989, 8.347], [5.655, 7.423, 8.736], [0.593, 0.985, 20.24], [0.666, 6.522, 18.254], [1.753, 4.532, 23.864], [3.263, 2.245, 17.756], [0.706, 8.16, 20.272], [4.192, 1.023, 23.914], [9.973, 0.932, 18.493], [2.944, 4.601, 19.066], [1.788, 2.786, 21.907], [8.331, 7.902, 20.115], [1.752, 1.032, 23.86], [7.005, 8.027, 23.864], [5.889, 1.029, 20.344], [5.63, 4.526, 22.39], [0.381, 4.529, 22.388], [8.298, 6.276, 23.488], [0.727, 4.472, 20.283], [7.118, 2.913, 19.809], [8.836, 9.09, 15.443], [1.858, 6.222, 19.766], [5.892, 2.683, 18.226], [4.195, 4.525, 23.914], [5.629, 1.025, 22.392], [9.442, 1.028, 23.916], [3.671, 8.563, 13.943], [1.79, 9.777, 21.906], [0.571, 2.599, 18.163], [9.445, 4.527, 23.914], [3.63, 7.142, 16.684], [5.833, 8.134, 19.921], [9.761, 2.78, 22.098], [3.595, 9.929, 18.019], [3.407, 3.077, 15.026], [8.296, 9.775, 23.49], [9.766, 9.78, 22.1], [4.513, 2.775, 22.101], [2.032, 9.737, 19.727], [1.0, 8.591, 15.012], [7.04, 6.278, 21.905], [9.764, 6.278, 22.095], [6.018, 6.189, 17.948], [7.688, 10.078, 16.681], [8.758, 9.586, 18.251], [1.932, 2.838, 19.688], [8.295, 2.777, 23.491], [4.514, 9.774, 22.098], [7.041, 9.772, 21.907], [7.004, 4.529, 23.861], [1.754, 8.026, 23.858], [2.596, 7.17, 14.966], [1.791, 6.274, 21.902], [1.864, 4.111, 14.17], [8.313, 4.464, 19.262], [4.515, 6.275, 22.098], [0.379, 1.031, 22.391], [8.812, 1.231, 16.606], [1.156, 5.631, 15.308], [5.963, 4.595, 20.315], [4.642, 8.217, 18.125], [4.664, 1.085, 18.725], [9.446, 8.025, 23.911], [0.901, 10.063, 18.083], [0.382, 8.026, 22.386], [5.633, 8.024, 22.391], [3.046, 6.274, 23.486], [3.044, 2.777, 23.489], [4.194, 8.024, 23.915], [7.254, 6.179, 19.751], [3.046, 9.774, 23.488], [7.038, 2.776, 21.908], [7.002, 1.026, 23.861], [7.331, 9.692, 19.869], [1.914, 4.677, 10.35], [4.41, 4.31, 17.003], [9.853, 7.932, 18.783], [9.247, 2.198, 14.052], [3.123, 1.065, 20.045], [4.934, 3.699, 13.021], [0.79, 2.655, 15.096], [2.622, 3.425, 12.354], [3.455, 5.553, 14.088], [8.738, 4.16, 15.367], [0.246, 4.029, 12.508], [8.346, 1.206, 19.666], [9.89, 9.644, 11.774], [2.401, 0.94, 15.906], [6.405, 8.335, 16.725], [4.691, 0.272, 15.045], [9.656, 6.206, 11.819], [10.114, 4.698, 17.281], [3.155, 7.846, 19.477]]}, "structure_after_r2SCAN": {"cell_angstrom": [10.5, 10.5, 29.0], "elements": "O O O Si O Si Si Si O O O O O O Si O Si Si O O O O O O Si O Si O O Si Si Si O Si O O O Si Si O O O O O O O O Si O O O Si O Si O O O O O O Si O Si O Si O Si O Si O Si O O O O O O O Hf O O O O O O Hf Hf Hf O Hf O Hf O O Hf O O O O O O O O O O Hf O O Hf O O O O Hf O Hf Hf O O O O Hf O Hf O O Hf O O O Hf Hf O O Hf Hf Hf Hf O Hf Hf O O Hf O Ac Mg Ac O Ac O O O O O O Mg Ac O O Ac Ac O", "tags": "1010001111111110011110001100010101011111001110111010111000000010011100001121121121221222111112221212112112221122111122222121122111112122222122211111111111111111111", "positions_angstrom": [[5.765, 9.865, 9.694], [4.009, 0.845, 5.68], [1.377, 1.937, 11.582], [4.506, 9.771, 5.795], [3.148, 3.468, 6.148], [2.521, 4.906, 6.744], [3.313, 4.896, 9.707], [9.356, 2.938, 9.159], [5.535, 10.082, 12.435], [9.537, 8.474, 10.275], [1.466, 7.939, 9.634], [8.05, 7.506, 17.09], [4.478, 5.811, 10.449], [6.622, 6.929, 14.864], [4.521, 10.424, 13.658], [4.399, 2.02, 8.04], [7.486, 9.611, 5.986], [4.44, 2.018, 9.627], [3.41, 0.976, 12.953], [3.497, 0.911, 10.305], [3.794, 8.247, 10.726], [7.993, 0.663, 5.845], [10.472, 0.589, 6.23], [8.596, 8.468, 5.572], [6.362, 9.563, 11.176], [6.347, 7.917, 11.188], [9.773, 7.464, 6.128], [3.448, 8.718, 5.084], [9.188, 4.302, 8.258], [2.499, 0.823, 11.577], [3.411, 1.947, 6.743], [6.996, 5.478, 14.224], [0.634, 7.739, 5.239], [1.194, 3.611, 11.171], [2.069, 1.305, 7.401], [1.76, 9.882, 11.415], [10.045, 11.056, 13.248], [6.649, 7.627, 16.315], [2.188, 8.292, 11.078], [8.371, 2.665, 10.435], [2.666, 6.396, 6.036], [0.243, 10.16, 8.625], [9.292, 8.644, 13.006], [3.946, 3.457, 10.13], [7.002, 5.414, 12.629], [9.349, 5.873, 6.055], [7.699, 0.097, 11.125], [9.78, 9.695, 14.16], [1.661, 7.479, 12.363], [8.902, 1.745, 8.124], [5.93, 1.912, 10.169], [9.834, 4.478, 6.769], [5.984, 4.434, 14.775], [7.228, 1.731, 11.067], [0.289, 3.028, 9.813], [1.863, 9.152, 6.924], [10.144, 7.732, 7.705], [6.03, 9.548, 5.214], [9.42, 3.087, 5.964], [0.948, 4.583, 6.918], [9.185, 1.55, 6.523], [3.348, 5.159, 8.101], [5.056, 7.307, 10.295], [7.209, 9.273, 7.549], [2.166, 7.961, 5.81], [5.693, 10.918, 17.74], [0.065, 8.554, 9.049], [6.951, 2.207, 12.545], [1.078, 0.036, 7.285], [4.611, 9.432, 7.393], [5.838, 8.989, 8.347], [5.655, 7.423, 8.736], [0.156, 1.71, 19.734], [0.236, 7.306, 17.727], [1.333, 5.311, 23.349], [2.723, 2.999, 17.453], [0.238, 8.956, 19.74], [3.772, 1.802, 23.399], [9.457, 1.697, 18.004], [2.499, 5.385, 18.61], [1.368, 3.564, 21.392], [7.915, 8.63, 19.539], [1.332, 1.811, 23.345], [6.585, 8.806, 23.35], [5.47, 1.804, 19.857], [5.21, 5.305, 21.876], [-0.039, 5.308, 21.874], [7.878, 7.054, 22.974], [0.279, 5.272, 19.768], [6.696, 3.667, 19.304], [8.468, 10.068, 15.041], [1.413, 6.99, 19.252], [5.466, 3.352, 17.755], [3.775, 5.304, 23.4], [5.209, 1.803, 21.877], [9.022, 1.807, 23.401], [3.632, 9.182, 14.077], [1.37, 10.556, 21.391], [0.021, 3.384, 17.759], [9.025, 5.306, 23.399], [3.163, 7.731, 16.402], [5.406, 8.858, 19.455], [9.341, 3.559, 21.584], [3.17, 10.675, 17.518], [3.209, 3.386, 14.762], [7.876, 10.554, 22.975], [9.346, 10.559, 21.586], [4.093, 3.554, 21.586], [1.566, 10.504, 19.236], [0.699, 9.277, 14.832], [6.62, 7.057, 21.39], [9.344, 7.056, 21.58], [5.617, 6.997, 17.471], [7.021, 10.951, 16.114], [8.273, 10.398, 17.735], [1.479, 3.58, 19.163], [7.875, 3.556, 22.976], [4.094, 10.553, 21.583], [6.621, 10.55, 21.392], [6.584, 5.308, 23.346], [1.334, 8.805, 23.343], [2.248, 7.722, 14.604], [1.371, 7.053, 21.387], [1.752, 4.581, 13.97], [7.868, 5.247, 18.726], [4.095, 7.054, 21.583], [-0.041, 1.81, 21.876], [8.274, 2.106, 16.241], [0.714, 6.265, 14.672], [5.531, 5.351, 19.796], [4.226, 8.942, 17.696], [4.194, 1.829, 18.314], [9.026, 8.804, 23.396], [0.478, 10.886, 17.536], [-0.038, 8.805, 21.871], [5.213, 8.803, 21.876], [2.626, 7.053, 22.972], [2.624, 3.556, 22.975], [3.774, 8.803, 23.4], [6.823, 6.945, 19.25], [2.626, 10.552, 22.974], [6.618, 3.554, 21.393], [6.582, 1.805, 23.346], [6.929, 10.451, 19.347], [1.781, 4.899, 10.17], [4.053, 5.053, 16.608], [9.4, 8.738, 18.175], [9.001, 2.737, 13.908], [2.692, 1.763, 19.654], [4.809, 3.65, 12.802], [0.537, 3.267, 14.967], [2.508, 3.948, 12.24], [3.253, 5.978, 14.205], [8.491, 5.152, 14.609], [0.094, 4.252, 12.268], [7.914, 1.963, 19.25], [9.736, 9.962, 11.558], [1.968, 1.37, 15.603], [6.01, 9.083, 16.162], [5.324, 0.729, 14.818], [9.508, 6.474, 12.184], [9.691, 5.461, 16.791], [2.713, 8.641, 19.026]]}, "run_times": ["melt and quench of 2 cells with the learned potential PET-MAD, 64 runs (163 atoms): 2,132 to 4,833 s each on 4 vCPUs (AMD EPYC, Intel Xeon).", "r²SCAN relaxation, 127 runs (163 atoms): 269 to 2,180 s each on 16 vCPUs (AMD EPYC, Intel Xeon).", "HSE06 single point, 4 runs (163 atoms): 701 to 1,604 s each on 16 vCPUs (AMD EPYC, Intel Xeon)."]}